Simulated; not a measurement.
{"series": "A molecule breaks one of a surface atom's bonds (the etchant: HCl; the proton's relay: none; the surface: amorphous SiO₂ with 4.1 OH per nm²; the site: 2; the bond: to *O (a back bond); the atom's bonds to the solid: 2)", "what_changes": "the atom's end groups", "about": "These values are gathered from the members' own records, and the series may have further members that aren't given here. A pair of members is compared in the methods that have both. The methods disagree on it if two put it in opposite orders, each by more than any stated margin, and it's otherwise too close to tell if one is within that margin. Signs are counted likewise. A percentage is null where the mean size is within the margin. Agreement between methods doesn't show that they're right.", "quantities": [{"quantity": "the barrier from the lowest earlier minimum on the surface to the saddle, in eV", "methods_and_checks": ["Plane-wave PAW DFT on slabs in the DFT code, with no zero-point terms. A learned potential proposed the structures, r²SCAN+rVV10 converged them, and any other method is a single point on those. Where 17 saddles from the same search were set against experiments, mostly for small molecules on silicon and metals, r²SCAN+rVV10's energy from the gas was off by 0.38 eV on average (70% of their mean size), and too low in 16. Against seven measured activation energies of eliminations from silanes, halodisilanes and germanes in the gas, r²SCAN+rVV10 with zero-point terms was off by 0.18 eV on average (8%), and missed our mark on the changes between like reactions (0.28 eV off, or about 100% of their mean size). On those molecules ωB97M-V (7%) and CCSD(T) (5%) met our marks. The highest step of one atom's removal didn't predict the measured activation energies of eight whole etches of Si and SiO₂, and missed our mark. Three of those, all by halogens or their atoms, had a stage for which no path to a stable product was found, and the other five were off by 0.8 eV on average (about 80%). RPBE has no dispersion term, so can put a state that dispersion binds, as it does a large adsorbed molecule, far too high. The methods' agreement is therefore also counted without it. A value “on a cluster” is a hybrid's on the slab, corrected to the named method on a cluster that is cut from it, and so isn't independent of that hybrid's."], "agreement": {"margin": 0.03, "all methods but CCSD(T) on a cluster and RPBE": {"on_each_pair's_order": {"agree": 3, "disagree": 0}}, "all methods": {"on_each_pair's_order": {"agree": 0, "disagree": 0, "too_close_to_tell": 3}}, "HSE06-D3(BJ) against r²SCAN+rVV10": {"on_each_pair's_order": {"agree": 3, "disagree": 0}, "mean_difference": 0.0267, "mean_absolute_difference_as_percent_of_the_mean_size": 1.8}, "rev-vdW-DF2 against r²SCAN+rVV10": {"on_each_pair's_order": {"agree": 3, "disagree": 0}, "mean_difference": -0.01, "mean_absolute_difference_as_percent_of_the_mean_size": 2.9}, "ωB97M-V against r²SCAN+rVV10": {"on_each_pair's_order": {"agree": 3, "disagree": 0}, "mean_difference": -0.01, "mean_absolute_difference_as_percent_of_the_mean_size": 2.0}, "CCSD(T) on a cluster against r²SCAN+rVV10": {"on_each_pair's_order": {"agree": 3, "disagree": 0}, "mean_difference": 0.12, "mean_absolute_difference_as_percent_of_the_mean_size": 8.1}, "RPBE against r²SCAN+rVV10": {"on_each_pair's_order": {"agree": 0, "disagree": 0, "too_close_to_tell": 3}, "mean_difference": 0.177, "mean_absolute_difference_as_percent_of_the_mean_size": 11.9}}}, {"quantity": "the largest rise on the whole way from the reactants to the products, any desorption included, in eV", "methods_and_checks": ["Plane-wave PAW DFT on slabs in the DFT code, with no zero-point terms. A learned potential proposed the structures, r²SCAN+rVV10 converged them, and any other method is a single point on those. Where 17 saddles from the same search were set against experiments, mostly for small molecules on silicon and metals, r²SCAN+rVV10's energy from the gas was off by 0.38 eV on average (70% of their mean size), and too low in 16. Against seven measured activation energies of eliminations from silanes, halodisilanes and germanes in the gas, r²SCAN+rVV10 with zero-point terms was off by 0.18 eV on average (8%), and missed our mark on the changes between like reactions (0.28 eV off, or about 100% of their mean size). On those molecules ωB97M-V (7%) and CCSD(T) (5%) met our marks. The highest step of one atom's removal didn't predict the measured activation energies of eight whole etches of Si and SiO₂, and missed our mark. Three of those, all by halogens or their atoms, had a stage for which no path to a stable product was found, and the other five were off by 0.8 eV on average (about 80%). RPBE has no dispersion term, so can put a state that dispersion binds, as it does a large adsorbed molecule, far too high. The methods' agreement is therefore also counted without it. A value “on a cluster” is a hybrid's on the slab, corrected to the named method on a cluster that is cut from it, and so isn't independent of that hybrid's."], "agreement": {"margin": 0.03, "all methods but CCSD(T) on a cluster and RPBE": {"on_each_pair's_order": {"agree": 3, "disagree": 0}}, "all methods": {"on_each_pair's_order": {"agree": 0, "disagree": 0, "too_close_to_tell": 3}}, "HSE06-D3(BJ) against r²SCAN+rVV10": {"on_each_pair's_order": {"agree": 3, "disagree": 0}, "mean_difference": 0.0267, "mean_absolute_difference_as_percent_of_the_mean_size": 1.8}, "rev-vdW-DF2 against r²SCAN+rVV10": {"on_each_pair's_order": {"agree": 3, "disagree": 0}, "mean_difference": -0.01, "mean_absolute_difference_as_percent_of_the_mean_size": 2.9}, "ωB97M-V against r²SCAN+rVV10": {"on_each_pair's_order": {"agree": 3, "disagree": 0}, "mean_difference": -0.01, "mean_absolute_difference_as_percent_of_the_mean_size": 2.0}, "CCSD(T) on a cluster against r²SCAN+rVV10": {"on_each_pair's_order": {"agree": 3, "disagree": 0}, "mean_difference": 0.12, "mean_absolute_difference_as_percent_of_the_mean_size": 8.1}, "RPBE against r²SCAN+rVV10": {"on_each_pair's_order": {"agree": 0, "disagree": 0, "too_close_to_tell": 3}, "mean_difference": 0.177, "mean_absolute_difference_as_percent_of_the_mean_size": 11.9}}}, {"quantity": "the saddle's energy from the gas, in eV", "methods_and_checks": ["Plane-wave PAW DFT on slabs in the DFT code, with no zero-point terms. A learned potential proposed the structures, r²SCAN+rVV10 converged them, and any other method is a single point on those. Where 17 saddles from the same search were set against experiments, mostly for small molecules on silicon and metals, r²SCAN+rVV10's energy from the gas was off by 0.38 eV on average (70% of their mean size), and too low in 16. Against seven measured activation energies of eliminations from silanes, halodisilanes and germanes in the gas, r²SCAN+rVV10 with zero-point terms was off by 0.18 eV on average (8%), and missed our mark on the changes between like reactions (0.28 eV off, or about 100% of their mean size). On those molecules ωB97M-V (7%) and CCSD(T) (5%) met our marks. The highest step of one atom's removal didn't predict the measured activation energies of eight whole etches of Si and SiO₂, and missed our mark. Three of those, all by halogens or their atoms, had a stage for which no path to a stable product was found, and the other five were off by 0.8 eV on average (about 80%). RPBE has no dispersion term, so can put a state that dispersion binds, as it does a large adsorbed molecule, far too high. The methods' agreement is therefore also counted without it. A value “on a cluster” is a hybrid's on the slab, corrected to the named method on a cluster that is cut from it, and so isn't independent of that hybrid's."], "agreement": {"margin": 0.03, "all methods but CCSD(T) on a cluster and RPBE": {"on_each_pair's_order": {"agree": 3, "disagree": 0}}, "all methods": {"on_each_pair's_order": {"agree": 0, "disagree": 0, "too_close_to_tell": 3}}, "HSE06-D3(BJ) against r²SCAN+rVV10": {"on_each_pair's_order": {"agree": 3, "disagree": 0}, "mean_difference": 0.0367, "mean_absolute_difference_as_percent_of_the_mean_size": 3.8}, "rev-vdW-DF2 against r²SCAN+rVV10": {"on_each_pair's_order": {"agree": 3, "disagree": 0}, "mean_difference": 0.03, "mean_absolute_difference_as_percent_of_the_mean_size": 6.6}, "ωB97M-V against r²SCAN+rVV10": {"on_each_pair's_order": {"agree": 3, "disagree": 0}, "mean_difference": 0.09, "mean_absolute_difference_as_percent_of_the_mean_size": 9.4}, "CCSD(T) on a cluster against r²SCAN+rVV10": {"on_each_pair's_order": {"agree": 3, "disagree": 0}, "mean_difference": 0.23, "mean_absolute_difference_as_percent_of_the_mean_size": 24.0}, "RPBE against r²SCAN+rVV10": {"on_each_pair's_order": {"agree": 0, "disagree": 0, "too_close_to_tell": 3}, "mean_difference": 0.56, "mean_absolute_difference_as_percent_of_the_mean_size": 58.3}}}, {"quantity": "the adsorption energy, in eV", "methods_and_checks": ["Plane-wave PAW DFT on slabs in the DFT code, with no zero-point terms. A learned potential proposed the structures, r²SCAN+rVV10 converged them, and any other method is a single point on those. Where 17 saddles from the same search were set against experiments, mostly for small molecules on silicon and metals, r²SCAN+rVV10's energy from the gas was off by 0.38 eV on average (70% of their mean size), and too low in 16. Against seven measured activation energies of eliminations from silanes, halodisilanes and germanes in the gas, r²SCAN+rVV10 with zero-point terms was off by 0.18 eV on average (8%), and missed our mark on the changes between like reactions (0.28 eV off, or about 100% of their mean size). On those molecules ωB97M-V (7%) and CCSD(T) (5%) met our marks. The highest step of one atom's removal didn't predict the measured activation energies of eight whole etches of Si and SiO₂, and missed our mark. Three of those, all by halogens or their atoms, had a stage for which no path to a stable product was found, and the other five were off by 0.8 eV on average (about 80%). RPBE has no dispersion term, so can put a state that dispersion binds, as it does a large adsorbed molecule, far too high. The methods' agreement is therefore also counted without it. A value “on a cluster” is a hybrid's on the slab, corrected to the named method on a cluster that is cut from it, and so isn't independent of that hybrid's."], "agreement": {"margin": 0.03, "all methods but CCSD(T) on a cluster and RPBE": {"on_each_pair's_order": {"agree": 0, "disagree": 0, "too_close_to_tell": 3}}, "all methods": {"on_each_pair's_order": {"agree": 0, "disagree": 0, "too_close_to_tell": 3}}, "HSE06-D3(BJ) against r²SCAN+rVV10": {"on_each_pair's_order": {"agree": 0, "disagree": 0, "too_close_to_tell": 3}, "mean_difference": 0.00667, "mean_absolute_difference_as_percent_of_the_mean_size": 3.8}, "rev-vdW-DF2 against r²SCAN+rVV10": {"on_each_pair's_order": {"agree": 0, "disagree": 0, "too_close_to_tell": 3}, "mean_difference": 0.0333, "mean_absolute_difference_as_percent_of_the_mean_size": 6.4}, "ωB97M-V against r²SCAN+rVV10": {"on_each_pair's_order": {"agree": 0, "disagree": 0, "too_close_to_tell": 3}, "mean_difference": 0.09, "mean_absolute_difference_as_percent_of_the_mean_size": 17.2}, "CCSD(T) on a cluster against r²SCAN+rVV10": {"on_each_pair's_order": {"agree": 0, "disagree": 0, "too_close_to_tell": 3}, "mean_difference": 0.1, "mean_absolute_difference_as_percent_of_the_mean_size": 19.1}, "RPBE against r²SCAN+rVV10": {"on_each_pair's_order": {"agree": 0, "disagree": 0, "too_close_to_tell": 3}, "mean_difference": 0.377, "mean_absolute_difference_as_percent_of_the_mean_size": 72.0}}}, {"quantity": "the reaction energy, in eV"}]}